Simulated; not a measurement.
{"formula": "Cs2PuBr2Cl4", "space_group": "I4/mmm", "property": "magnetic ground state among collinear orders", "method": {"name": "r²SCAN+U (U = 1 eV on Pu)", "program": "dft", "known_error": "Our tests don't give its error for the magnetic order of a compound of Np or Pu, and it can choose the wrong order, or give one to a crystal that really has none."}, "notes": ["The moments are spins alone, and a site's is that within a sphere whose radius is about 0.4 of its atom's shortest bond.", "The values with spin–orbit coupling rest on a further run, with no atom moved and the spins started along c. All the others leave it out. A small change in an actinide's spin doesn't show that the coupling matters little.", "The moments on plutonium are the spins alone, without the orbital moment, which opposes the spin and is usually as large or larger. The real moments on plutonium, and their order, may be quite different, or they may vanish."], "caution": "Some of these results are doubtful; see the notes after them.", "structure": {"cell": {"a": 7.713, "c": 10.787}, "sites": [["Cs", "4d", 0, 0.5, 0.25], ["Pu", "2a", 0, 0, 0], ["Br", "4e", 0, 0, 0.2564], ["Cl", "8h", 0.2383, 0.2383, 0]], "relaxed_in": "r²SCAN+U (U = 1 eV on Pu)", "starting_structure": "a calculated one from the Alexandria database"}, "values": {"magnetic_order": "antiferromagnetic", "kind_of_order_is_decided_in_this_method": false, "net_moment_μB_per_formula_unit": 0.0, "site_moments_μB": {"Pu": [3.89, -3.89], "Br": [0.03, -0.03]}, "with_spin_orbit": {"sizes_of_spin_moments_μB": {"Pu": 3.7}}, "without_it_on_the_same_k_points": {"sizes_of_spin_moments_μB": {"Pu": 3.89}}, "list_of_orders": [{"order": "the ground state's order (spins opposed in all of the Pu–Pu pairs at 7.62 Å and none at 7.72 Å)", "energy_meV_per_magnetic_atom": -0.3}, {"order": "spins opposed in all of the Pu–Pu pairs at 7.62 Å and all at 7.72 Å", "energy_meV_per_magnetic_atom": -0.1}, {"order": "parallel spins", "energy_meV_per_magnetic_atom": 0}, {"order": "spins opposed in half of the Pu–Pu pairs at 7.62 Å and half at 7.72 Å", "energy_meV_per_magnetic_atom": 0.0}]}, "ground_state": {"method": "r²SCAN+U", "program": "dft", "energy_above_hull_meV_per_atom": 3}, "notes_on_the_results": {"notes": ["By their coarse meshes of k-points, the list's energies can be several meV off.", "The magnetic order is undecided, since the lowest states are too close to rank with confidence. One of them has a net moment of 4.0 μB per formula unit, and the values are for another. Spins are opposed in half of the Pu–Pu pairs at 7.67 Å and in half at 7.71 Å. The spins form alternating (101) layers, 6.3 Å apart. With its spins parallel, the net moment is 4.00 μB per formula unit, which counts the spin outside the spheres too. The spins lie 7.6 Å or more apart and hardly couple, so they would be paramagnetic at all but the lowest temperatures.", "This is the lowest state found from five collinear starts. The list's distances and energies, per Pu, are from rougher runs with fewer k-points, on the structure relaxed from parallel spins. With the full k-points, and relaxed only where that promised a gain, this state lies 0.5 meV per Pu below parallel spins. Relaxing this order promised next to no gain, so its structure is the one to which the parallel start relaxed. In the rougher runs, an opposed order at +0.5 meV per Pu has a gap in r²SCAN+U that is 0.17 eV wider than parallel spins'. The list leaves out further states, from +0.5 up.", "An order of the f orbitals strains the crystal by up to 1.1% and shifts atoms by up to 0.06 Å, which is averaged out in the structure that is given.", "The electrons with a U may settle in several states, and this is the lowest that a search found in this cell. The orbitals with a U have less symmetry than the starting structure, and the atoms were free to follow. An order of f orbitals can distort a crystal far more here than it really does. A run that starts from free atoms' orbitals, with high parallel spins, ends instead in another insulating state. That lies 26 meV per atom above the lowest state that a search of the orbitals finds, with both on a starting guess that a learned potential had relaxed and DFT hadn't."]}}